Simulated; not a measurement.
{"formula": "ScHfFeRu", "space_group": "P4mm", "property": "magnetic moments under pressure", "method": {"name": "r²SCAN, from cells of slightly less and more volume with the shape and atoms relaxed, at 0 K", "program": "dft", "known_error": "In our tests of r²SCAN on three strongly magnetic metals, the net moment's fall with pressure was within 12% of the measured one in two of them, but three times too small in YFe₂, and in 29 crystals whose d ln m/d ln V was 1 or more, another meta-GGA found no magnetic order in half, and typically differed by a factor of two in the rest."}, "notes": ["The values leave out spin–orbit coupling.", "The remaining notes are on the crystal's structure and ground state.", "r²SCAN puts the magnetic metals Cr, Fe and Co too low in energy beside many of their compounds, so one that has been made can seem unstable, most of all where that element is among its competing phases.", "r²SCAN can give a metal moments that are too large, or that the real one lacks, and can choose the wrong order."], "caution": "Some of these results are doubtful; see the notes after them.", "values": {"log_moment_slope_with_log_volume": 2.16, "hydrostatic_bulk_modulus_GPa": 127}, "structure": {"cell": {"a": 3.21, "c": 6.379}, "sites": [["Sc", "1a", 0, 0, 0], ["Hf", "1a", 0, 0, 0.4999], ["Fe", "1b", 0.5, 0.5, 0.2575], ["Ru", "1b", 0.5, 0.5, 0.7436]], "relaxed_in": "r²SCAN", "starting_structure": "a calculated one from the Alexandria database"}, "ground_state": {"method": "r²SCAN", "program": "dft", "energy_above_hull_meV_per_atom": 132, "magnetic_order": "antiferromagnetic"}, "notes_on_the_results": {"notes": ["With 2% less and more volume (steps of 0.02 in ln V), and the shape and atoms relaxed, in the same magnetic order, the pressure changes by +2.63 and −2.43 GPa, which is a bulk modulus of 127 GPa. Each 1% of volume changes a by 0.31% and c by 0.38%.", "The integral of the spin density's size, which is 0.82 μB per atom, changes by −4.52% when squeezed and by +4.11% when stretched, so d ln m/d ln V is 2.16.", "Its elastic constants didn't settle whether the structure is mechanically stable, and these results are for it with its symmetry kept."]}, "run_times": {"this_property": ["r²SCAN relaxation in a fixed cell, 5 runs (16 atoms, 324 k-points, spin-polarised): from 98 s (3 steps) to 2.9 min (4 steps) on 16 vCPUs (Intel Xeon), summing to 10 min."]}}